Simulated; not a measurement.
{"formula": "CaFeSi2O6", "space_group": "C2/c", "property": "surface energy and band edges", "of": {"face": "(1 1 0)", "termination": "O (out of SiO2), with SiO (out of SiO2) at 1.54 Å and O at 1.83 Å beneath it as cut"}, "method": {"name": "r²SCAN+U (U = 2.5 eV on Fe) on a slab", "program": "dft"}, "notes": ["Those differ slightly, which adds to the error of any difference between the runs, and can by itself fail a check.", "The cut isn't flat, but goes round some atoms.", "The cut breaks 17.4 Ca–O (2.33 to 2.73 Å) and 5.8 Fe–O (2.09 Å) bonds per nm², for the two new faces together.", "In the slab, the orbitals that have a U started from the crystal's own filling. The free atoms were slightly shaken. The outer ions' other fillings weren't searched, and one may lie lower.", "The slab is bare and stoichiometric. A learned potential (PET-OMat) chose its cut and starting positions, from which r²SCAN+U relaxed it.", "The remaining notes are on the crystal's structure and ground state.", "In our tests on oxides, the gap in r²SCAN with a U missed measured ones by 0.5 eV on average, and was about as often too wide as too narrow.", "r²SCAN+U can choose the wrong magnetic order, or give one to a crystal that really has none."], "caution": "Some of these results are doubtful; see the notes after them.", "values": {"surface_energy_J_per_m2": null, "ionisation_energy_eV": null, "electron_affinity_eV": null}, "structure": {"cell": {"a": 9.848, "b": 9.034, "c": 5.256, "beta": 104.67}, "sites": [["Ca", "4e", 0, 0.1999, 0.25], ["Fe", "4e", 0, 0.5912, 0.25], ["Si", "8f", 0.2117, 0.0926, 0.7658], ["O", "8f", 0.1199, 0.4085, 0.1546], ["O", "8f", 0.1359, 0.2461, 0.6751], ["O", "8f", 0.1499, 0.0197, 0.006]], "relaxed_in": "r²SCAN+U (U = 2.5 eV on Fe)", "starting_structure": "a measured one from the Crystallography Open Database", "slab": {"atoms": 80, "thickness_A": 13.1, "surface_cell": {"a": 5.26, "b": 13.42, "gamma": 101.9}}}, "ground_state": {"method": "r²SCAN+U", "program": "dft", "energy_above_hull_meV_per_atom": 0, "magnetic_order": "antiferromagnetic"}, "notes_on_the_results": {"notes": ["The slab, or the cell that it's set against, may not have kept the crystal's state of spins and orbitals. So its figures are unreliable, and none is given as a value."], "on_the_method": {"known_error": "None applies, since it gives no value."}}, "run_times": {"this_property": ["The learned potential PET-OMat, first guess at the structure, which DFT may not use (40 atoms): 15 s on 4 vCPUs (AMD EPYC).", "The learned potential PET-OMat, screening and relaxations of candidate slabs, 5 runs: from 10 s (at most 96 atoms) to 17 min (at most 200 atoms, 11 faces) on 16 vCPUs (Intel Xeon), summing to 26 min.", "r²SCAN+U relaxation in a fixed cell, 5 runs (spin-polarised): from 1.9 min (40 atoms, 32 k-points, 9 steps) to 6.0 min (80 atoms, 8 k-points, cell with vacuum, 7 steps) on 16 vCPUs (AMD EPYC), summing to 19 min.", "r²SCAN+U single point, 7 runs (spin-polarised): from 15 s (40 atoms, 32 k-points) to 4.3 min (120 atoms, 9 k-points, cell with vacuum) on 16 vCPUs (AMD EPYC), summing to 9.7 min.", "r²SCAN+U relaxation in a fixed cell (120 atoms, 4 k-points, spin-polarised, cell with vacuum, 8 steps): 67 min on 16 vCPUs (AMD EPYC).", "r²SCAN+U relaxation in a fixed cell (80 atoms, 8 k-points, spin-polarised, cell with vacuum, 23 steps): 2.9 h on 32 vCPUs (AMD EPYC).", "r²SCAN+U relaxation in a fixed cell, with its SCF unconverged (80 atoms, 8 k-points, spin-polarised, cell with vacuum): 17 min on 16 vCPUs (AMD EPYC).", "r²SCAN+U single point with band energies, 2 runs (40 atoms, bands at 1 k-point, spin-polarised): 10 s (12 k-points) and 14 s (20 k-points) on 16 vCPUs (AMD EPYC).", "HSE06 single point with band energies (40 atoms, 12 k-points, bands at 3 k-points, spin-polarised): 85 s on 16 vCPUs (AMD EPYC).", "PBEsol+U single point, 2 runs (40 atoms, 6 k-points, spin-polarised): 8 to 18 s each on 4 vCPUs.", "PBEsol+U search for the lowest filling of the orbitals (40 atoms, 6 k-points, spin-polarised, light settings): 81 s on 4 vCPUs (Intel Xeon 6975P-C).", "HSE06 single point with band energies (40 atoms, 12 k-points, bands at 3 k-points, spin-polarised): 9.0 min on 16 vCPUs (AMD EPYC).", "Together these used 133 vCPU-hours.", "These runs were for 4 cuts of its faces together."]}}